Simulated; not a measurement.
{"formula": "Ag2PoS3", "space_group": "Cc", "property": "orbital make-up of the electronic states", "method": {"name": "r²SCAN, with Löwdin's projections of the states", "program": "our DFT code", "known_error": "In our tests on 61 crystals, our DFT code and VASP agreed within 0.05 eV on a centre and 1 point on a share nine times in ten, but another choice of orbitals often changes a share by 10 to 60% of itself, and typically moves a centre by 0.1 eV, or by 0.3 for an early metal's d and 0.7 for a metal's p."}, "notes": ["Our DFT code projects the states on free atoms' orbitals, made orthogonal by Löwdin's method, and our own script averages over energy, so counts and shares are approximate.", "A shell's centre is the mean energy of the middle 80% of its filled states, over all its element's atoms, and its marks are the means around their 10% and 90% points. Its count includes its share of the bonds, so a formally empty shell has one too.", "Energies are from the valence-band top, and states are counted down to −12 eV, or −17 for Po 6p and S 3p. A shell may have gaps between its marks, so its centre is a mean and needn't be a level. Weight in a distant band can pull a mark far out, and the centre too.", "The shares of the highest filled and the lowest empty state are means over any states that are degenerate with them. Those within 0.3 eV can differ, since a flatter band nearby can outweigh that state.", "The rest of the states lies in shells that aren't named, such as most elements' outer s, or in no orbital, as between the atoms. Most metals' empty p shells aren't projected on, so their neighbours' counts and shares take in part of that weight.", "These states are calculated without spin–orbit coupling, which would split Po 6p, and could mix or swap the make-up of the band edges.", "The remaining notes are on the crystal's structure and ground state.", "Nearly all the compounds of Po from which the hull is built are copies of like elements' compounds, so a missing competing phase is likelier than usual.", "The ground state's two gaps alone don't show whether spin–orbit coupling has inverted the bands.", "Without spin–orbit coupling, the gap in r²SCAN of a compound of Pb, Bi or Po can be far wider than the real one, as it is in PbTe and Bi₂Te₃.", "With spin–orbit coupling a gap in r²SCAN is usually too narrow, unless the bands are inverted, so it needn't be nearer the real one than the gap without."], "values": {"filled_shells": {"Ag 4d": {"electrons_per_atom": 9.8, "centre_eV": -3.15, "lower_mark_eV": -4.4, "upper_mark_eV": -1.5}, "Po 6p": {"electrons_per_atom": 3.0, "centre_eV": null, "lower_mark_eV": null, "upper_mark_eV": -1.9}, "S 3p": {"electrons_per_atom": 4.8, "centre_eV": -2.95, "lower_mark_eV": -5.4, "upper_mark_eV": -0.7}}, "shares_within_0.3_eV_of_the_valence_band_top_percent": {"S 3p": 65, "Ag 4d": 27, "Po 6p": 3, "the rest": 5}, "shares_within_0.3_eV_of_the_conduction_band_bottom_percent": {"Po 6p": 44, "S 3p": 32, "Ag 4d": 3, "the rest": 21}, "shares_of_the_highest_filled_state_percent": {"S 3p": 67, "Ag 4d": 26, "Po 6p": 1, "the rest": 6}, "shares_of_the_lowest_empty_state_percent": {"Po 6p": 45, "S 3p": 27, "Ag 4d": 3, "the rest": 25}}, "structure": {"cell": {"a": 7.054, "b": 11.594, "c": 7.913, "beta": 121.67}, "sites": [["Ag", "4a", 0, 0.0066, 0], ["Ag", "4a", 0.0132, 0.3071, 0.5202], ["Po", "4a", -0.0094, 0.3431, -0.0013], ["S", "4a", 0.4279, 0.0177, 0.1493], ["S", "4a", 0.4142, 0.3648, 0.1952], ["S", "4a", 0.4765, 0.3056, 0.7292]], "relaxed_in": "r²SCAN", "starting_structure": "a guess, made by putting other elements into another crystal's structure, with its cell estimated from like compounds, by learned potentials and a fit to DFT's volumes"}, "ground_state": {"method": "r²SCAN", "program": "our DFT code", "energy_above_hull_meV_per_atom": 0, "magnetic_order": "none"}, "notes_on_the_results": {"notes": ["Part of Po 6p lies far down, among the s bands, which pull its lower mark down to −11.8 eV, and can pull its centre too, which comes out at −5.13 eV, so neither is given as a value."]}, "run_times": {"this_property": ["Our DFT code, r²SCAN single point with density of states (12 atoms, 100 k-points, 900-point k-mesh for the density of states): 36 s on 16 vCPUs (AMD EPYC)."]}}